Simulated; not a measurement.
{"formula": "CeCu2Si2", "space_group": "I4/mmm", "property": "relaxed structure and formation energy", "method": {"name": "r²SCAN", "program": "dft", "known_error": "On alloys and other crystals with few anions or none in our tests, it missed measured formation enthalpies by 0.05 eV per atom and volumes by 1.5% on average."}, "notes": ["A learned potential took the relaxation's first steps, and DFT finished it. No distortion of lower symmetry was looked for, except any that an order of spins or orbitals brings, so the crystal may be unstable against one.", "The hull is built from a list of measured and predicted phases of these elements, in the same method. Most of those were relaxed by a learned potential and then loosely by DFT, which in a few left the potential's cell as it was.", "In our tests the cohesive energies of 22 transition metals missed by 0.4 eV per atom on average, and a compound carries its elements' errors in proportion.", "The states at the Fermi level are averaged over about 0.1 eV.", "The formation energy is relative to fcc Ce, fcc Cu and diamond Si.", "r²SCAN leaves the 4f electron of trivalent Ce at the Fermi level, which can make an insulator a metal. A partly filled 4f shell has several states in r²SCAN, and a calculation can end in one that is up to 0.1 eV per atom above the lowest.", "r²SCAN can give a metal moments that are too large, or that the real one lacks, and can choose the wrong order.", "The moment on Ce is the spin alone, without the orbital moment, which opposes the spin and is usually larger."], "values": {"formation_energy_eV_per_atom": -0.612, "energy_above_hull_meV_per_atom": 0, "cohesive_energy_eV_per_atom": 4.83, "band_gap_eV": 0.0, "states_at_fermi_level_per_eV_per_atom": 0.42, "unenhanced_sommerfeld_coefficient_mJ_per_K2_per_mol_of_atoms": 1.0, "density_g_per_cm3": 6.55, "volume_Å3_per_atom": 16.4, "magnetic_order": "antiferromagnetic", "kind_of_order_is_decided_in_this_method": true, "net_moment_μB_per_formula_unit": 0.0, "dimensions_of_bonding": 3, "is_polar": false, "nearest_neighbours_Å": {"Cu–Si": 2.4, "Ce–Si": 3.12}, "neighbours": {"Ce": "8 Si at 3.12 Å and 8 Cu at 3.21 Å", "Cu": "4 Si at 2.40 Å, 4 Cu at 2.87 Å and 4 Ce at 3.21 Å", "Si": "4 Cu at 2.40 Å, 1 Si at 2.40 Å and 4 Ce at 3.12 Å"}, "lowest_mixture_of_other_formulas": [{"formula": "CeCuSi2", "space_group": "Cmcm", "share_of_atoms": 0.4, "formation_energy_eV_per_atom": -0.646, "structure_is_by_analogy": true}, {"formula": "Ce2Cu3Si3", "space_group": "Amm2", "share_of_atoms": 0.32, "formation_energy_eV_per_atom": -0.618, "structure_is_by_analogy": true}, {"formula": "CeCu9Si4", "space_group": "I4/mcm", "share_of_atoms": 0.28, "formation_energy_eV_per_atom": -0.292, "structure_is_by_analogy": true}], "energy_above_that_mixture_meV_per_atom": -74}, "measured": ["Measured at 198 K: a = 4.092 Å and c = 9.910 Å (Cao et al., Crystal Growth & Design, 2011; COD 4500157). The relaxed volume is 1.2% smaller. In the measured cell, the relaxed fractional coordinates put every atom within 0.01 Å of its measured place.", "The measured ordered moment of its Ce atoms is about 0.1 μB, at a low temperature, by neutron diffraction, in crystals that order, where others only superconduct (Stockert et al., “Competition between antiferromagnetism and superconductivity in CeCu₂Si₂”). In Ce the orbital moment opposes the spin and is often the larger, so the measured moment can't be compared with a calculated spin, and any nearness of the two is chance. The order that was measured isn't listed here, so this moment says nothing for or against the calculated order.", "The measured Néel temperature is about 0.8 K, by neutron diffraction, in crystals that order, where others only superconduct (Stockert et al., “Competition between antiferromagnetism and superconductivity in CeCu₂Si₂”).", "The measured bulk modulus is 112 ± 5.1 GPa, at room temperature, by x-ray diffraction under pressure (Tsuduki et al., Solid State Communications, 2005).", "The measured superconducting critical temperature is 0.6 K (quoted by Stewart, arXiv:1705.05593, 2017).", "The measured Sommerfeld coefficient is about 1000 mJ/K² per mole of formula units, extrapolated to 0 K, from the specific heat, on a polycrystal (quoted by Smidman et al., arXiv:2303.01901, 2023).", "An ordered moment that is measured by neutrons includes the orbital part, and in an antiferromagnet is lowered by zero-point fluctuations of the spins, while a calculated one is the spin within a sphere.", "Measured: Sommerfeld coefficient 200 mJ/(K²·mol of atoms) (approximate).", "Measured: volume 16.59 Å³/atom (198 K, diffraction)."], "structure": {"cell": {"a": 4.065, "c": 9.925}, "sites": [["Ce", "2a", 0, 0, 0], ["Cu", "4d", 0, 0.5, 0.25], ["Si", "4e", 0, 0, 0.3789]], "relaxed_in": "r²SCAN", "before_relaxation": {"source": "a measured one from the Crystallography Open Database", "space_group": "I4/mmm", "cell": {"a": 4.092, "c": 9.91}, "sites": [["Ce", "2a", 0, 0, 0], ["Cu", "4d", 0, 0.5, 0.25], ["Si", "4e", 0, 0, 0.3794]]}}, "notes_on_the_results": {"notes": ["Learned potentials relaxed some other structures of this formula and put them higher, and DFT didn't calculate them. The nearest is in space group P4/nmm, and is estimated to lie about 60 meV per atom higher.", "The relaxed crystal is itself among the listed phases, one from the Materials Project, and the Materials Project or the COD lists a sample in its space group."]}, "run_times": {"relaxation_and_ground_state": ["r²SCAN single point, 7 runs: from 16 s (5 atoms, 512 k-points, light settings) to 94 s (5 atoms, 1,125 k-points, spin-polarised) on 4 vCPUs, summing to 5.0 min.", "r²SCAN single point, 5 runs (spin-polarised): from 13 s (10 atoms, 256 k-points, light settings) to 12 min (10 atoms, 576 k-points) on 16 vCPUs, summing to 19 min.", "r²SCAN relaxation (5 atoms, 512 k-points, spin-polarised, 7 steps): 2.4 min on 4 vCPUs (Intel Xeon).", "r²SCAN relaxation, 3 runs (spin-polarised): from 22 s (5 atoms, 1,125 k-points, 3 steps) to 7.2 min (10 atoms, 240 k-points, 4 steps) on 16 vCPUs, summing to 8.8 min.", "r²SCAN single point with band energies (10 atoms, 576 k-points, bands at 420 k-points, spin-polarised): 1.9 min on 16 vCPUs (AMD EPYC).", "Together these used 8.4 vCPU-hours."]}}